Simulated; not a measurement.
{"formula": "Ca3Ga2N4", "space_group": "C2/c", "property": "refractive index and optical absorption", "method": {"name": "r²SCAN by independent particles, moved to HSE06's gap, without excitons, local fields, phonons or spin–orbit coupling", "program": "dft", "known_error": "In our tests on 54 crystals with direct gaps over 1.2 eV, it missed the refractive index measured below the gap by 3% on average, while Abbe numbers were about a quarter too high, and absorption near the edge was often only half the measured."}, "notes": ["The onsets share the error of HSE06's gap. In our tests on 150 semiconductors to which it gave 1 to 4 eV, HSE06 missed the measured gap by 0.3 eV on average, and was up to about 1 eV too narrow in ionic ones.", "The remaining notes are on the crystal's structure and ground state.", "The gap in r²SCAN is typically 20 to 30% too narrow, by our tests."], "structure": {"cell": {"a": 10.628, "b": 8.321, "c": 5.553, "beta": 91.19}, "sites": [["Ca", "4e", 0, 0.1016, 0.25], ["Ca", "8f", 0.1163, 0.3647, 0.5449], ["Ga", "8f", 0.203, 0.1192, 0.9054], ["N", "8f", 0.1178, 0.325, 0.0186], ["N", "8f", 0.158, 0.0812, 0.568]], "relaxed_in": "r²SCAN", "starting_structure": "a measured one from the Crystallography Open Database"}, "values": {"refractive_index_at_long_wavelengths": 2.31, "electronic_permittivity": 5.34, "refractive_index_at_589_nm": 2.41, "refractive_index_at_589_nm_by_polarisation": {"at 39° from a": 2.37, "at 40° from c": 2.42, "along b": 2.45}, "birefringence_at_long_wavelengths": 0.077, "birefringence_at_589_nm": 0.081, "abbe_number": 17, "onset_of_direct_absorption_at_1_per_μm_eV": 3.26, "onset_above_band_gap_eV": 0.08, "onset_of_direct_absorption_at_10_per_μm_eV": 4.25, "direct_absorption_at_589_nm_per_μm": 0, "efficiency_of_an_ideal_solar_cell_0.5_μm_thick_by_direct_absorption_percent": 2.4}, "ground_state": {"method": "r²SCAN", "program": "dft", "energy_above_hull_meV_per_atom": 0, "magnetic_order": "none"}, "notes_on_the_results": {"notes": ["Every transition is moved up by 0.62 eV, which makes the least direct gap 3.18 eV, as in HSE06. That is also its band gap.", "The transition across r²SCAN's least direct gap, at Γ, is allowed: its Kane energy 2|p|²/m is 3.0 eV, as a mean over polarisations.", "Some polarisation reaches 1 per μm at 3.19 eV, and at 3.48 eV all of them do, a spread of 0.29 eV.", "Up to 10 eV, the mean ε₂, smoothed, has a peak of 7.2 at 6.7 eV.", "Sunlight (AM1.5G) offers 1.1 mA/cm² above the band gap of 3.18 eV, of which a film 500 nm thick on a mirror, with no reflection at its front, absorbs 0.9. With only the radiative loss of a perfect absorber with that gap, a film's efficiency would be 2.4%."]}, "run_times": {"this_property": ["HSE06 single point (18 atoms, 36 k-points): 33 s on 16 vCPUs (AMD EPYC).", "r²SCAN single point with independent-particle optics, 2 runs (18 atoms, 75 k-points): 26 s (1 k-point for the optics, 59 empty bands) and 14 min (84 empty bands) on 4 vCPUs (Intel Xeon).", "Together these used 65 vCPU-minutes."]}}